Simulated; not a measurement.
{"formula": "C2H10K4N2OPbSe4", "space_group": "P-1", "property": "effective masses", "method": {"name": "r²SCAN+rVV10 without spin–orbit coupling or phonons, as the bare bands' conductivity masses, averaged over each edge's carriers at 300 K", "program": "The DFT code and BoltzTraP2 26.3.1", "known_error": "We have no test on bands as narrow as its holes', whose masses depend strongly on the functional, and whose real carriers often hop as small polarons, while in our tests the electrons' masses of 12 semiconductors were 8% off HSE06's."}, "notes": ["A carrier's mass is the harmonic mean over directions.", "The distance to the next band is the least at one k-point, among the states within 0.1 eV of the edge.", "Spin–orbit coupling on its heavy atoms can change the masses markedly.", "Coordinates of k are in the reciprocal axes of the conventional cell."], "caution": "Some of these results are doubtful; see the notes after them.", "values": {"electron_mass_mₑ": 1.7, "electron_masses_by_direction_mₑ": {"at 6° from the normal to the ac plane": 1.1, "at 5° from [10−1]": 1.9, "at 27° from the normal to the bc plane": 3.5}, "electron_density_of_states_mass_mₑ": 1.5, "effective_density_of_conduction_states_at_300_K_per_cm3": 4.8e+19, "conduction_bottom_at": "Γ", "distance_to_the_next_conduction_band_eV": 0.21, "hole_mass_mₑ": 4.7, "hole_masses_by_direction_mₑ": {"at 6° from [1−1−1]": 2.2, "at 5° from [1−11]": 7.2, "at 13° from [110]": 21}, "hole_density_of_states_mass_mₑ": 7.7, "effective_density_of_valence_states_at_300_K_per_cm3": 5.4e+20, "valence_top_at": "zone-boundary point k = (0, 0, 0.5)", "distance_to_the_next_valence_band_eV": 0.0}, "structure": {"cell": {"a": 7.989, "b": 8.163, "c": 12.644, "alpha": 92.79, "beta": 102.42, "gamma": 92.9}, "sites": [["K", "2i", 0.0147, 0.2527, 0.066], ["K", "2i", 0.2726, 0.5857, 0.5553], ["K", "2i", 0.2793, 0.3861, 0.8109], ["K", "2i", 0.3475, 0.1285, 0.3542], ["Pb", "2i", 0.2273, 0.6562, 0.2384], ["C", "2i", 0.0451, 0.9195, 0.501], ["C", "2i", 0.4143, 0.0277, 0.9707], ["O", "2i", 0.459, 0.6936, 0.7629], ["N", "2i", 0.1796, 0.9032, 0.598], ["N", "2i", 0.3943, 0.999, 0.8531], ["H", "2i", 0.051, 0.184, 0.5059], ["H", "2i", 0.099, 0.9053, 0.4285], ["H", "2i", 0.1248, 0.9054, 0.6637], ["H", "2i", 0.2644, 1.004, 0.6097], ["H", "2i", 0.2736, 0.0272, 0.8156], ["H", "2i", 0.3115, 0.9561, 0.996], ["H", "2i", 0.405, 0.1575, 0.9957], ["H", "2i", 0.4278, 0.7949, 0.7995], ["H", "2i", 0.4776, 0.0773, 0.8261], ["H", "2i", 0.4637, 0.3602, 0.1799], ["Se", "2i", 0.0382, 0.9061, 0.185], ["Se", "2i", 0.0577, 0.4241, 0.3154], ["Se", "2i", 0.3171, 0.5486, 0.0611], ["Se", "2i", 0.4907, 0.2463, 0.6169]], "relaxed_in": "r²SCAN+rVV10", "starting_structure": "a measured one from the Crystallography Open Database"}, "ground_state": {"method": "r²SCAN+rVV10", "program": "dft", "energy_above_hull_meV_per_atom": 41, "magnetic_order": "none"}, "notes_on_the_results": {"notes": ["HSE06 puts the valence top at Γ, so the holes' masses may differ from these.", "The remaining notes are on the crystal's structure and ground state.", "Spin–orbit coupling narrows the gap in r²SCAN+rVV10 little, if at all. In our tests on such compounds of Pb, Bi or Po, that gap was typically 20 to 30% narrower than HSE06's, which may itself be too wide."]}, "run_times": {"this_property": ["r²SCAN+rVV10 single point with band energies, 7 runs (48 atoms, 12 k-points): from 12 s (bands at 1 k-point) to 2.1 min (bands at 288 k-points) on 16 vCPUs (AMD EPYC), summing to 7.5 min.", "BoltzTraP2, band interpolation and Boltzmann transport (48 atoms, 12 bands, 570 irreducible k-points): 23 s on 4 vCPUs (AMD EPYC).", "Together these used 2.0 vCPU-hours."]}}